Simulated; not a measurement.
{"series": "BN in rhombohedral (ABC) stacking", "what_changes": "the number of layers", "about": "These values are gathered from the members' own records, and the series may have further members that aren't given here. A pair of members is compared in the methods that have both. The methods disagree on it if two put it in opposite orders, each by more than any stated margin, and it's otherwise too close to tell if one is within that margin. Signs are counted likewise. A percentage is null where the mean size is within the margin. Agreement between methods doesn't show that they're right.", "quantities": [{"quantity": "the potential's step, in mV", "methods_and_checks": ["Plane-wave PAW DFT in VASP, for free-standing layers with static nuclei, each in its method's own structure. Any values in HSE06 or the RPA are instead single points on the r²SCAN+rVV10 structures. Each layer's type of structure is assumed, and it may never have been made in that form. A stacking's letters are its planes' sites from the bottom, with capitals for the anions and a space between layers. A step is the electrostatic potential in the vacuum above less that below. r²SCAN+rVV10's steps are 10% off measured ones in bilayers and 20% in thicker stacks, for BN and dichalcogenides. It puts MoS₂'s above those of WS₂, MoSe₂ and WSe₂, where the one study of all four puts it lowest. Binding energies and gaps weren't checked against measurements. "], "members": [{"member": "3 layers, as Ab Bc Ca", "r²SCAN+rVV10": 237.7, "LDA": 299.0, "HSE06-D3(BJ)": 225.5}, {"member": "4 layers, as Ab Bc Ca Ab", "r²SCAN+rVV10": 362.4, "LDA": 446.1, "HSE06-D3(BJ)": 343.3}, {"member": "5 layers, as Ab Bc Ca Ab Bc", "r²SCAN+rVV10": 488.2, "LDA": 594.2, "HSE06-D3(BJ)": 463.4}, {"member": "6 layers, as Ab Bc Ca Ab Bc Ca", "r²SCAN+rVV10": 613.4, "LDA": 742.0, "HSE06-D3(BJ)": 582.1}, {"member": "7 layers, as Ab Bc Ca Ab Bc Ca Ab", "r²SCAN+rVV10": 739.1, "LDA": 890.6, "HSE06-D3(BJ)": 701.5}, {"member": "8 layers, as Ab Bc Ca Ab Bc Ca Ab Bc", "r²SCAN+rVV10": 866.2, "LDA": 1037.0, "HSE06-D3(BJ)": 820.8}], "agreement": {"margin": 2.0, "all methods": {"on_each_member's_sign": {"agree": 6, "disagree": 0}, "on_each_pair's_order": {"agree": 15, "disagree": 0}}, "LDA against r²SCAN+rVV10": {"on_each_member's_sign": {"agree": 6, "disagree": 0}, "on_each_pair's_order": {"agree": 15, "disagree": 0}, "mean_difference": 117.0, "mean_absolute_difference_as_percent_of_the_mean_size": 21.2, "mean_absolute_difference_in_changes_between_members_as_percent_of_their_mean_size": 17.6}, "HSE06-D3(BJ) against r²SCAN+rVV10": {"on_each_member's_sign": {"agree": 6, "disagree": 0}, "on_each_pair's_order": {"agree": 15, "disagree": 0}, "mean_difference": -28.4, "mean_absolute_difference_as_percent_of_the_mean_size": 5.2, "mean_absolute_difference_in_changes_between_members_as_percent_of_their_mean_size": 5.2}}}, {"quantity": "the binding energy per interface, in meV/Å²"}, {"quantity": "the gap, in eV", "methods_and_checks": ["Plane-wave PAW DFT in VASP, for free-standing layers with static nuclei, each in its method's own structure. Any values in HSE06 or the RPA are instead single points on the r²SCAN+rVV10 structures. Each layer's type of structure is assumed, and it may never have been made in that form. A stacking's letters are its planes' sites from the bottom, with capitals for the anions and a space between layers. A step is the electrostatic potential in the vacuum above less that below. r²SCAN+rVV10's steps are 10% off measured ones in bilayers and 20% in thicker stacks, for BN and dichalcogenides. It puts MoS₂'s above those of WS₂, MoSe₂ and WSe₂, where the one study of all four puts it lowest. Binding energies and gaps weren't checked against measurements. "], "members": [{"member": "3 layers, as Ab Bc Ca", "r²SCAN+rVV10": 4.854, "LDA": 4.074, "HSE06": 5.588}, {"member": "4 layers, as Ab Bc Ca Ab", "r²SCAN+rVV10": 4.681, "LDA": 3.893, "HSE06": 5.425}, {"member": "5 layers, as Ab Bc Ca Ab Bc", "r²SCAN+rVV10": 4.538, "LDA": 3.736, "HSE06": 5.29}, {"member": "6 layers, as Ab Bc Ca Ab Bc Ca", "r²SCAN+rVV10": 4.408, "LDA": 3.586, "HSE06": 5.167}, {"member": "7 layers, as Ab Bc Ca Ab Bc Ca Ab", "r²SCAN+rVV10": 4.28, "LDA": 3.437, "HSE06": 5.046}, {"member": "8 layers, as Ab Bc Ca Ab Bc Ca Ab Bc", "r²SCAN+rVV10": 4.153, "LDA": 3.29, "HSE06": 4.926}], "agreement": {"margin": 0.01, "all methods": {"on_each_member's_sign": {"agree": 6, "disagree": 0}, "on_each_pair's_order": {"agree": 15, "disagree": 0}}, "LDA against r²SCAN+rVV10": {"on_each_member's_sign": {"agree": 6, "disagree": 0}, "on_each_pair's_order": {"agree": 15, "disagree": 0}, "mean_difference": -0.816, "mean_absolute_difference_as_percent_of_the_mean_size": 18.2, "mean_absolute_difference_in_changes_between_members_as_percent_of_their_mean_size": 12.4}, "HSE06 against r²SCAN+rVV10": {"on_each_member's_sign": {"agree": 6, "disagree": 0}, "on_each_pair's_order": {"agree": 15, "disagree": 0}, "mean_difference": 0.755, "mean_absolute_difference_as_percent_of_the_mean_size": 16.8, "mean_absolute_difference_in_changes_between_members_as_percent_of_their_mean_size": 5.5}}}]}